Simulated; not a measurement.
{"material": "Pd₅B₂ on Ge(110)", "family": "metallic compounds on silicon and germanium", "design": {"semiconductor": "Ge", "face": "(110)", "contact": "Pd5B2"}, "name": "Pd₅B₂ on Ge(110)", "semiconductor": "Ge", "semiconductor_face": "(110)", "contact": "Pd5B2", "contact_structure": "relaxed from COD 1525620", "contact_space_group": "C2/c", "spin": "none, so any magnetic order is left out", "terminating_element": null, "segregated_element": null, "method": "Periodic cells of alternating semiconductor and contact, each with two interfaces and its own orientation of the contact, which takes the strain. The learned potential PET-MAD chose each cell's endings and arrangement. Our DFT code then relaxed all but the semiconductor's middle in r²SCAN (PAW, 480 eV). A barrier joins r²SCAN's Fermi level to the bulk's HSE06 band edges through the electrostatic potential in that middle, with spin–orbit coupling in the valence edge. It and the interface energy are means of the cell's two interfaces. The interface energy is against the bulk semiconductor and the strained contact, whose strain energy is the learned potential's, at the chemical potentials given, which are in the middle of any range that is left free, and against the pure element for any added atoms. That with no reservoir has each cell at the potentials that favour it least, of those that the two crystals allow. A relaxation has settled once its forces are under 0.12 eV/Å and the next step promises under 0.03 eV, or once they are under 0.35 eV/Å and two steps have gained under 0.03 eV.", "check_against_measurements": {"summary": "This method failed its comparison with measurements on such contacts. Against published barriers of 12 compound contacts on Si and Ge, half of them sputtered nitrides and most with one reading, it was 0.30 eV off (root mean square). The difference between two contacts was 0.36 eV off, which is worse than the 0.26 eV of predicting none, and had the right sign in only 7 of 18 pairs that differ by 0.2 eV or more. Three of the nitrides, including the worst miss, had an amorphous layer at the interface, which the calculation lacks, but it fails without them too. SiGe and interface energies are unchecked. So these values are this method's, and aren't known to be a real contact's.", "properties": {}}, "known_limit": "In the comparison with measurements, six of the seven contacts on Ge whose electron barriers were calculated under 0.35 eV measure 0.49 to 0.60 eV. So a low calculated electron barrier on Ge, or a high one for holes, is probably not a real contact's.", "notes": ["every interface is clean and at 0 K; the search lets the outer 3 to 4 Å of each crystal mix, which for a reactive metal can take up most or all of the contact, as that may be only 11 Å thick", "the search is short and can miss the lowest arrangement, and the barriers have no image lowering or band bending", "the k-mesh is shifted to leave out the zone's centre, so states at a band's very edge aren't sampled; a negative barrier means that the Fermi level lies in the band, and its size is rough", "VASP supplied the band edges' small steps from the k-mesh to the true extrema, and the spin–orbit shift"], "caution": "Some of these results are doubtful; see the notes after them.", "electron_barrier_eV": 0.63, "hole_barrier_eV": 0.03, "hse06_band_gap_eV": 0.65, "interface_energy_J_per_m2": 0.25, "interface_energy_with_no_reservoir_J_per_m2": 0.47, "values_are": "means over the cells", "cells_without_a_result": 0, "barrier_standard_error_eV": 0.1, "barrier_standard_error_is": "from the 0.14 eV by which such a contact's cells usually scatter", "chemical_potentials_against_the_elements_eV": {"Ge": 0.0, "Pd": -0.19, "B": -0.47}, "cells": [{"contact_face": "(100)", "contact_strains_percent": [3.4, 1.0], "area_angstrom2": 113.9, "formula": "B32Ge140Pd100", "electron_barrier_eV": 0.6, "hole_barrier_eV": 0.06, "interface_energy_J_per_m2": 0.04, "rough_electron_barriers_at_the_semiconductors_upper_and_lower_faces_from_the_field_in_its_middle_eV": [0.68, 0.51], "k_mesh": [6, 2, 1], "largest_force_eV_per_angstrom": 0.048, "relaxation_settled": true, "thickest_mixed_layer_angstrom": 2.4, "contact_atoms": 132, "contact_atoms_over_3.6_angstrom_from_the_semiconductors": 75, "structure_from_the_learned_potential": {"lattice_angstrom": [[0.0, 5.676, 0.0], [-20.067, 0.0, 0.0], [-8.525, -3.038, 42.637]], "species": ["B", "B", "Pd", "B", "B", "Pd", "Pd", "Pd", "B", "Pd", "Pd", "B", "Pd", "B", "B", "Pd", "Pd", "Pd", "Pd", "Pd", "Pd", "Pd", "Pd", "Pd", "Ge", "Pd", "Ge", "Pd", "Ge", "Ge", "Ge", "Ge", "Pd", "Ge", "Ge", "Ge", "Pd", "Ge", "Pd", "Pd", "Pd", "Pd", "Pd", "Pd", "Ge", "Ge", "Ge", "Ge", "Ge", "Ge", "Ge", "Ge", "Ge", "Ge", "Ge", "Ge", "Ge", "Ge", "Ge", "Ge", "Ge", "Ge", "Ge", "Ge", "Ge", "Ge", "Ge", "Ge", "Ge", "Ge", "Ge", "Ge", "Ge", "Ge", "Ge", "Ge", "Ge", "Ge", "Ge", "Ge", "Ge", "Ge", "Ge", "Ge", "Ge", "Ge", "Ge", "Ge", "Ge", "Ge", "Ge", "Ge", "Ge", "Ge", "Ge", "Ge", "Ge", "Ge", "Ge", "Ge", "Ge", "Ge", "Ge", "Ge", "Ge", "Ge", "Ge", "Ge", "Ge", "Ge", "Ge", "Ge", "Ge", "Ge", "Ge", "Ge", "Ge", "Ge", "Ge", "Ge", "Ge", "Ge", "Ge", "Ge", "Ge", "Ge", "Ge", "Ge", "Ge", "Ge", "Ge", "Ge", "Ge", "Ge", "Ge", "Ge", "Ge", "Ge", "Ge", "Ge", "Ge", "Ge", "Ge", "Ge", "Ge", "Ge", "Ge", "Ge", "Ge", "Ge", "Ge", "Ge", "Ge", "Ge", "Ge", "Ge", "Ge", "Ge", "Ge", "Ge", "Ge", "Ge", "Ge", "Ge", "Pd", "Pd", "Ge", "Pd", "Ge", "Pd", "Ge", "Pd", "Pd", "Ge", "Pd", "Ge", "Ge", "Ge", "Ge", "Pd", "Pd", "Ge", "Pd", "Ge", "Pd", "Pd", "Pd", "Pd", "Pd", "Pd", "Pd", "Pd", "B", "Pd", "Pd", "B", "Pd", "B", "Pd", "Pd", "Pd", "B", "Pd", "Pd", "B", "B", "B", "B", "Pd", "Pd", "Pd", "Pd", "Pd", "Pd", "Pd", "Pd", "Pd", "Pd", "Pd", "Pd", "Pd", "Pd", "Pd", "Pd", "B", "B", "B", "B", "B", "B", "B", "B", "Pd", "Pd", "Pd", "Pd", "Pd", "Pd", "Pd", "Pd", "Pd", "Pd", "Pd", "Pd", "Pd", "Pd", "Pd", "Pd", "B", "B", "B", "B", "B", "B", "B", "B", "Pd", "Pd", "Pd", "Pd", "Pd", "Pd", "Pd", "Pd", "Pd", "Pd", "Pd", "Pd", "Pd", "Pd", "Pd", "Pd"], "cartesian_positions_angstrom": [[-17.386, 3.659, -18.228], [-19.806, 0.826, -18.212], [-6.342, 1.73, -18.039], [-7.43, 3.701, -17.969], [-14.628, 0.864, -17.925], [-5.457, 4.595, -17.95], [-11.542, 1.676, -17.787], [-0.592, 4.56, -17.908], [-2.568, 3.755, -18.052], [-1.63, 1.769, -17.912], [-10.494, 4.5, -17.721], [-4.378, 0.868, -17.946], [-15.537, 4.608, -17.656], [-9.576, 0.888, -17.777], [-12.48, 3.648, -17.659], [-16.654, 1.759, -17.417], [-18.152, 4.696, -16.539], [-8.598, 2.518, -16.514], [-13.146, 5.271, -16.422], [-14.101, 2.345, -16.437], [-19.383, 1.993, -16.399], [-3.049, 5.277, -16.512], [-3.943, 2.451, -16.482], [-7.577, 5.203, -16.236], [-6.28, 1.705, -15.656], [-10.273, 0.486, -15.556], [-16.134, 3.46, -15.523], [-11.645, 3.126, -15.435], [-0.346, 4.273, -15.499], [-5.171, 4.45, -15.454], [-1.696, 1.825, -15.42], [-17.758, 0.985, -14.876], [-15.388, 0.058, -14.715], [-9.637, 2.459, -14.216], [-13.375, 1.66, -14.172], [-12.035, 5.19, -14.165], [-7.13, 3.282, -14.006], [-8.605, 5.52, -13.93], [-2.242, 4.048, -13.908], [-0.091, 0.616, -13.832], [-3.431, 1.135, -13.802], [-18.017, 4.384, -13.759], [-6.095, 0.29, -13.679], [-16.271, 2.269, -13.325], [-15.846, 4.684, -12.466], [-18.715, 2.276, -12.425], [-5.316, 2.447, -12.429], [-4.106, 4.745, -12.378], [-1.612, 2.148, -12.375], [-0.152, 4.387, -12.219], [-14.048, 2.845, -12.049], [-12.081, 4.298, -11.886], [-8.031, 4.286, -11.854], [-10.064, 2.922, -11.84], [-16.107, 5.682, -10.175], [-18.166, 1.374, -10.144], [-5.891, 1.538, -10.12], [-4.001, 5.644, -10.052], [-1.985, 1.364, -10.036], [-14.122, 1.461, -10.02], [-0.045, 5.545, -10.006], [-7.903, 0.124, -9.966], [-10.015, 1.389, -9.962], [-12.089, 0.077, -9.949], [-18.062, 2.789, -8.087], [-16.093, 4.29, -8.099], [-2.003, 2.812, -8.042], [-5.984, 2.848, -8.039], [-3.988, 4.258, -8.031], [-7.98, 4.284, -8.025], [-14.088, 2.862, -8.015], [-10.015, 2.87, -8.009], [-12.058, 4.256, -8.009], [0.005, 4.196, -7.992], [-14.047, 1.419, -6.02], [-10.033, 1.419, -6.02], [-6.02, 1.419, -6.02], [-2.007, 1.419, -6.02], [-18.06, 1.419, -6.02], [-12.04, 0.0, -6.02], [-8.027, 0.0, -6.02], [-4.013, 0.0, -6.02], [0.0, 0.0, -6.02], [-16.053, 0.0, -6.02], [-12.04, 4.257, -4.013], [-8.027, 4.257, -4.013], [-4.013, 4.257, -4.013], [0.0, 4.257, -4.013], [-16.053, 4.257, -4.013], [-10.033, 2.838, -4.013], [-6.02, 2.838, -4.013], [-2.007, 2.838, -4.013], [-18.06, 2.838, -4.013], [-14.047, 2.838, -4.013], [-10.033, 1.419, -2.007], [-6.02, 1.419, -2.007], [-2.007, 1.419, -2.007], [-18.06, 1.419, -2.007], [-14.047, 1.419, -2.007], [-8.027, 0.0, -2.007], [-4.013, 0.0, -2.007], [0.0, 0.0, -2.007], [-16.053, 0.0, -2.007], [-12.04, 0.0, -2.007], [-8.027, 4.257, 0.0], [-4.013, 4.257, 0.0], [0.0, 4.257, 0.0], [-16.053, 4.257, 0.0], [-12.04, 4.257, 0.0], [-6.02, 2.838, 0.0], [-2.007, 2.838, 0.0], [-18.06, 2.838, 0.0], [-14.047, 2.838, 0.0], [-10.033, 2.838, 0.0], [-6.02, 1.419, 2.007], [-2.007, 1.419, 2.007], [-18.06, 1.419, 2.007], [-14.047, 1.419, 2.007], [-10.033, 1.419, 2.007], [-4.013, 0.0, 2.007], [0.0, 0.0, 2.007], [-16.053, 0.0, 2.007], [-12.04, 0.0, 2.007], [-8.027, 0.0, 2.007], [-4.013, 4.257, 4.013], [0.0, 4.257, 4.013], [-16.053, 4.257, 4.013], [-12.04, 4.257, 4.013], [-8.027, 4.257, 4.013], [-2.007, 2.838, 4.013], [-18.06, 2.838, 4.013], [-14.047, 2.838, 4.013], [-10.033, 2.838, 4.013], [-6.02, 2.838, 4.013], [-2.007, 1.419, 6.02], [-18.06, 1.419, 6.02], [-14.047, 1.419, 6.02], [-10.033, 1.419, 6.02], [-6.02, 1.419, 6.02], [0.0, 0.0, 6.02], [-16.053, 0.0, 6.02], [-12.04, 0.0, 6.02], [-8.027, 0.0, 6.02], [-4.013, 0.0, 6.02], [-0.064, 4.195, 7.969], [-10.014, 2.894, 7.975], [-16.051, 4.195, 7.996], [-18.094, 2.812, 8.012], [-14.001, 2.833, 8.034], [-7.961, 4.267, 8.024], [-2.089, 2.828, 8.058], [-12.027, 4.295, 8.046], [-5.964, 2.812, 8.134], [-4.037, 4.364, 8.163], [-0.083, 5.552, 9.996], [-18.117, 1.284, 9.926], [-16.023, 5.69, 9.929], [-10.11, 1.461, 9.96], [-8.026, 0.04, 10.021], [-14.009, 1.408, 10.042], [-1.968, 1.555, 10.195], [-12.06, 5.556, 10.174], [-3.845, 5.545, 10.443], [-6.403, 1.895, 10.445], [-1.008, 3.683, 11.488], [-7.401, 3.98, 11.764], [-18.833, 2.69, 11.826], [-9.873, 5.432, 11.911], [-9.701, 2.978, 11.896], [-12.239, 3.744, 11.924], [-15.806, 4.583, 12.093], [-5.421, 0.524, 12.303], [-3.76, 3.775, 12.302], [-14.444, 2.492, 12.246], [-0.667, 0.903, 12.397], [-18.503, 0.193, 13.373], [-5.969, 2.788, 13.382], [-2.745, 5.633, 13.567], [-7.817, 0.237, 13.446], [-16.205, 1.036, 13.483], [-11.061, 1.822, 13.534], [-1.746, 2.785, 13.654], [-17.482, 3.659, 13.541], [-12.335, 5.48, 13.537], [-8.488, 2.578, 14.165], [-14.606, 4.592, 14.379], [-3.982, 1.953, 14.607], [-0.342, 4.856, 14.585], [-13.783, 1.833, 14.517], [-4.928, 4.809, 14.771], [-19.385, 2.038, 14.762], [-10.017, 5.043, 14.646], [-15.431, 0.601, 15.575], [-17.496, 5.444, 15.76], [-7.464, 5.488, 15.84], [-3.596, 3.557, 16.137], [-6.387, 2.613, 15.913], [-18.376, 3.44, 16.165], [-16.475, 2.546, 15.859], [-2.568, 5.511, 16.084], [-1.632, 2.683, 16.093], [-13.47, 3.417, 16.034], [-11.476, 2.704, 15.979], [-12.504, 5.42, 15.981], [-5.532, 0.639, 16.272], [-0.6, 0.711, 16.215], [-10.637, 0.688, 16.21], [-8.331, 3.566, 16.146], [-14.92, 4.666, 17.096], [-19.83, 4.671, 17.273], [-4.815, 4.673, 17.506], [-9.816, 4.618, 17.309], [-19.231, 1.814, 17.422], [-4.162, 1.874, 17.416], [-9.1, 1.814, 17.07], [-14.22, 1.745, 17.207], [-17.406, 3.84, 18.224], [-2.338, 3.874, 18.436], [-7.379, 3.84, 18.257], [-12.522, 3.806, 18.279], [-16.67, 0.972, 18.295], [-1.592, 1.007, 18.386], [-6.625, 1.021, 18.286], [-11.562, 1.002, 18.249], [-15.606, 2.808, 18.686], [-0.54, 2.813, 18.891], [-5.556, 2.844, 18.897], [-10.596, 2.9, 18.691], [-18.513, 0.014, 18.819], [-3.396, -0.007, 18.96], [-8.408, -0.046, 18.803], [-13.495, 0.024, 18.642], [-19.371, 1.484, 20.099], [-4.306, 1.471, 20.127], [-9.256, 1.537, 19.855], [-14.315, 1.532, 19.884], [-19.737, 4.325, 20.026], [-4.641, 4.284, 20.174], [-9.72, 4.35, 19.97], [-14.84, 4.391, 19.832], [-17.276, 5.469, 20.754], [-2.146, 5.537, 20.858], [-7.186, 5.513, 20.767], [-12.295, 5.452, 20.648], [-16.821, 2.62, 20.809], [-1.81, 2.7, 20.86], [-6.825, 2.686, 20.748], [-11.773, 2.608, 20.669], [-18.065, 1.293, 22.026], [-3.028, 1.348, 22.07], [-8.112, 1.328, 21.9], [-13.12, 1.303, 21.853], [-0.896, 4.151, 22.071], [-5.953, 4.131, 22.007], [-10.996, 4.168, 21.865], [-15.995, 4.164, 21.96], [-19.902, 0.29, 22.533], [-4.857, 0.27, 22.59], [-9.95, 0.346, 22.332], [-14.982, 0.38, 22.338], [-19.131, 3.121, 22.521], [-4.139, 3.147, 22.686], [-9.147, 3.168, 22.4], [-14.122, 3.189, 22.238], [-17.35, 5.157, 23.454], [-2.3, 5.171, 23.527], [-7.362, 5.174, 23.484], [-12.394, 5.202, 23.344], [-1.649, 2.284, 23.524], [-6.721, 2.369, 23.443], [-11.71, 2.366, 23.353], [-16.706, 2.361, 23.608]]}, "structure_relaxed_in_r2scan": {"lattice_angstrom": [[0.0, 5.676, 0.0], [-20.067, 0.0, 0.0], [-8.566, -3.143, 42.659]], "species": ["B", "B", "Pd", "B", "B", "Pd", "Pd", "Pd", "B", "Pd", "Pd", "B", "Pd", "B", "B", "Pd", "Pd", "Pd", "Pd", "Pd", "Pd", "Pd", "Pd", "Pd", "Ge", "Pd", "Ge", "Pd", "Ge", "Ge", "Ge", "Ge", "Pd", "Ge", "Ge", "Ge", "Pd", "Ge", "Pd", "Pd", "Pd", "Pd", "Pd", "Pd", "Ge", "Ge", "Ge", "Ge", "Ge", "Ge", "Ge", "Ge", "Ge", "Ge", "Ge", "Ge", "Ge", "Ge", "Ge", "Ge", "Ge", "Ge", "Ge", "Ge", "Ge", "Ge", "Ge", "Ge", "Ge", "Ge", "Ge", "Ge", "Ge", "Ge", "Ge", "Ge", "Ge", "Ge", "Ge", "Ge", "Ge", "Ge", "Ge", "Ge", "Ge", "Ge", "Ge", "Ge", "Ge", "Ge", "Ge", "Ge", "Ge", "Ge", "Ge", "Ge", "Ge", "Ge", "Ge", "Ge", "Ge", "Ge", "Ge", "Ge", "Ge", "Ge", "Ge", "Ge", "Ge", "Ge", "Ge", "Ge", "Ge", "Ge", "Ge", "Ge", "Ge", "Ge", "Ge", "Ge", "Ge", "Ge", "Ge", "Ge", "Ge", "Ge", "Ge", "Ge", "Ge", "Ge", "Ge", "Ge", "Ge", "Ge", "Ge", "Ge", "Ge", "Ge", "Ge", "Ge", "Ge", "Ge", "Ge", "Ge", "Ge", "Ge", "Ge", "Ge", "Ge", "Ge", "Ge", "Ge", "Ge", "Ge", "Ge", "Ge", "Ge", "Ge", "Ge", "Ge", "Ge", "Ge", "Ge", "Ge", "Pd", "Pd", "Ge", "Pd", "Ge", "Pd", "Ge", "Pd", "Pd", "Ge", "Pd", "Ge", "Ge", "Ge", "Ge", "Pd", "Pd", "Ge", "Pd", "Ge", "Pd", "Pd", "Pd", "Pd", "Pd", "Pd", "Pd", "Pd", "B", "Pd", "Pd", "B", "Pd", "B", "Pd", "Pd", "Pd", "B", "Pd", "Pd", "B", "B", "B", "B", "Pd", "Pd", "Pd", "Pd", "Pd", "Pd", "Pd", "Pd", "Pd", "Pd", "Pd", "Pd", "Pd", "Pd", "Pd", "Pd", "B", "B", "B", "B", "B", "B", "B", "B", "Pd", "Pd", "Pd", "Pd", "Pd", "Pd", "Pd", "Pd", "Pd", "Pd", "Pd", "Pd", "Pd", "Pd", "Pd", "Pd", "B", "B", "B", "B", "B", "B", "B", "B", "Pd", "Pd", "Pd", "Pd", "Pd", "Pd", "Pd", "Pd", "Pd", "Pd", "Pd", "Pd", "Pd", "Pd", "Pd", "Pd"], "cartesian_positions_angstrom": [[-17.354, 3.62, -18.172], [-19.787, 0.797, -18.203], [-6.319, 1.73, -18.042], [-7.382, 3.706, -17.965], [-14.594, 0.821, -17.919], [-5.422, 4.573, -17.95], [-11.465, 1.654, -17.725], [-0.543, 4.524, -17.842], [-2.496, 3.711, -18.109], [-1.631, 1.734, -17.876], [-10.558, 4.485, -17.648], [-4.347, 0.844, -17.969], [-15.528, 4.6, -17.582], [-9.534, 0.871, -17.8], [-12.533, 3.622, -17.598], [-16.627, 1.703, -17.385], [-18.12, 4.684, -16.484], [-8.613, 2.587, -16.567], [-13.162, 5.297, -16.344], [-14.085, 2.344, -16.461], [-19.358, 2.025, -16.436], [-3.02, 5.26, -16.573], [-3.941, 2.436, -16.464], [-7.52, 5.299, -16.291], [-6.272, 1.822, -15.659], [-10.173, 0.477, -15.551], [-16.133, 3.41, -15.494], [-11.671, 3.095, -15.422], [-0.302, 4.295, -15.386], [-5.082, 4.554, -15.389], [-1.629, 1.964, -15.4], [-17.786, 1.046, -14.862], [-15.465, 0.047, -14.609], [-9.622, 2.467, -14.221], [-13.354, 1.55, -14.204], [-11.897, 5.165, -14.126], [-7.229, 3.477, -14.158], [-8.452, 5.679, -13.883], [-2.277, 4.021, -13.833], [-0.077, 0.654, -13.799], [-3.238, 0.954, -13.922], [-18.004, 4.465, -13.635], [-5.98, 0.546, -13.627], [-16.299, 2.298, -13.26], [-15.785, 4.634, -12.4], [-18.768, 2.316, -12.402], [-5.844, 2.74, -12.156], [-4.185, 4.66, -12.36], [-1.585, 2.169, -12.359], [-0.185, 4.431, -12.191], [-13.998, 2.744, -12.084], [-12.075, 4.253, -11.871], [-8.011, 4.218, -11.803], [-10.047, 2.889, -11.821], [-16.096, 5.663, -10.139], [-18.157, 1.379, -10.148], [-5.937, 1.486, -10.016], [-3.999, 5.647, -10.087], [-1.986, 1.372, -10.029], [-14.104, 1.435, -10.007], [-0.043, 5.57, -9.981], [-7.952, 0.089, -9.94], [-10.05, 1.36, -9.948], [-12.104, 0.026, -9.933], [-18.063, 2.789, -8.084], [-16.093, 4.272, -8.074], [-2.019, 2.828, -8.041], [-5.995, 2.867, -8.002], [-3.998, 4.28, -8.04], [-8.009, 4.261, -8.006], [-14.091, 2.854, -8.013], [-10.034, 2.853, -8.007], [-12.064, 4.235, -7.989], [-0.0, 4.193, -7.989], [-14.047, 1.419, -6.02], [-10.033, 1.419, -6.02], [-6.02, 1.419, -6.02], [-2.007, 1.419, -6.02], [-18.06, 1.419, -6.02], [-12.04, 0.0, -6.02], [-8.027, 0.0, -6.02], [-4.013, 0.0, -6.02], [0.0, 0.0, -6.02], [-16.053, 0.0, -6.02], [-12.04, 4.257, -4.013], [-8.027, 4.257, -4.013], [-4.013, 4.257, -4.013], [0.0, 4.257, -4.013], [-16.053, 4.257, -4.013], [-10.033, 2.838, -4.013], [-6.02, 2.838, -4.013], [-2.007, 2.838, -4.013], [-18.06, 2.838, -4.013], [-14.047, 2.838, -4.013], [-10.033, 1.419, -2.007], [-6.02, 1.419, -2.007], [-2.007, 1.419, -2.007], [-18.06, 1.419, -2.007], [-14.047, 1.419, -2.007], [-8.027, 0.0, -2.007], [-4.013, 0.0, -2.007], [0.0, 0.0, -2.007], [-16.053, 0.0, -2.007], [-12.04, 0.0, -2.007], [-8.027, 4.257, 0.0], [-4.013, 4.257, 0.0], [0.0, 4.257, 0.0], [-16.053, 4.257, 0.0], [-12.04, 4.257, 0.0], [-6.02, 2.838, 0.0], [-2.007, 2.838, 0.0], [-18.06, 2.838, 0.0], [-14.047, 2.838, 0.0], [-10.033, 2.838, 0.0], [-6.02, 1.419, 2.007], [-2.007, 1.419, 2.007], [-18.06, 1.419, 2.007], [-14.047, 1.419, 2.007], [-10.033, 1.419, 2.007], [-4.013, 0.0, 2.007], [0.0, 0.0, 2.007], [-16.053, 0.0, 2.007], [-12.04, 0.0, 2.007], [-8.027, 0.0, 2.007], [-4.013, 4.257, 4.013], [0.0, 4.257, 4.013], [-16.053, 4.257, 4.013], [-12.04, 4.257, 4.013], [-8.027, 4.257, 4.013], [-2.007, 2.838, 4.013], [-18.06, 2.838, 4.013], [-14.047, 2.838, 4.013], [-10.033, 2.838, 4.013], [-6.02, 2.838, 4.013], [-2.007, 1.419, 6.02], [-18.06, 1.419, 6.02], [-14.047, 1.419, 6.02], [-10.033, 1.419, 6.02], [-6.02, 1.419, 6.02], [0.0, 0.0, 6.02], [-16.053, 0.0, 6.02], [-12.04, 0.0, 6.02], [-8.027, 0.0, 6.02], [-4.013, 0.0, 6.02], [-0.031, 4.2, 7.956], [-10.018, 2.911, 7.946], [-16.046, 4.217, 7.995], [-18.072, 2.821, 7.988], [-14.01, 2.841, 8.021], [-7.968, 4.266, 8.02], [-2.072, 2.861, 8.051], [-12.039, 4.293, 8.04], [-5.961, 2.82, 8.131], [-4.039, 4.384, 8.169], [-0.025, 5.506, 10.007], [-18.105, 1.291, 9.902], [-16.011, 5.711, 9.926], [-10.096, 1.438, 9.89], [-8.047, 0.039, 10.016], [-14.005, 1.441, 10.04], [-1.902, 1.488, 10.125], [-12.07, 5.589, 10.14], [-3.859, 5.615, 10.434], [-6.44, 1.915, 10.456], [-1.024, 3.64, 11.424], [-7.452, 3.956, 11.743], [-18.824, 2.785, 11.72], [-9.906, 5.446, 11.935], [-9.72, 2.975, 11.807], [-12.324, 3.823, 11.897], [-15.891, 4.558, 12.07], [-5.478, 0.451, 12.284], [-3.759, 3.854, 12.297], [-14.48, 2.512, 12.24], [-0.632, 0.932, 12.372], [-18.494, 0.214, 13.348], [-5.98, 2.756, 13.314], [-2.711, 5.685, 13.543], [-7.865, 0.286, 13.412], [-16.192, 1.011, 13.501], [-11.101, 1.926, 13.477], [-1.751, 2.82, 13.615], [-17.571, 3.65, 13.551], [-12.264, 5.521, 13.528], [-8.553, 2.625, 14.188], [-14.52, 4.552, 14.31], [-3.996, 1.97, 14.607], [-0.299, 4.85, 14.597], [-13.776, 1.801, 14.505], [-4.921, 4.806, 14.772], [-19.376, 1.994, 14.801], [-9.999, 5.21, 14.693], [-15.433, 0.609, 15.558], [-17.475, 5.448, 15.736], [-7.442, 5.525, 15.817], [-3.582, 3.605, 16.139], [-6.407, 2.619, 15.863], [-18.389, 3.469, 16.176], [-16.514, 2.573, 15.809], [-2.565, 5.555, 16.047], [-1.636, 2.708, 16.049], [-13.482, 3.422, 16.014], [-11.486, 2.707, 15.993], [-12.498, 5.411, 15.97], [-5.505, 0.68, 16.279], [-0.614, 0.761, 16.219], [-10.668, 0.701, 16.32], [-8.304, 3.599, 16.153], [-14.907, 4.74, 17.061], [-19.77, 4.798, 17.296], [-4.749, 4.77, 17.532], [-9.774, 4.639, 17.339], [-19.324, 1.944, 17.492], [-4.207, 1.982, 17.442], [-9.139, 1.873, 17.138], [-14.294, 1.82, 17.184], [-17.348, 3.865, 18.201], [-2.229, 3.918, 18.401], [-7.299, 3.848, 18.226], [-12.495, 3.815, 18.266], [-16.753, 0.991, 18.242], [-1.714, 1.044, 18.375], [-6.674, 1.034, 18.256], [-11.635, 1.019, 18.245], [-15.698, 2.725, 18.825], [-0.609, 2.719, 19.036], [-5.583, 2.761, 18.978], [-10.578, 2.877, 18.712], [-18.5, -0.041, 18.881], [-3.363, -0.099, 19.086], [-8.329, -0.116, 18.907], [-13.526, -0.023, 18.612], [-19.458, 1.347, 20.138], [-4.397, 1.325, 20.16], [-9.308, 1.412, 19.893], [-14.334, 1.448, 19.857], [-19.675, 4.203, 20.048], [-4.552, 4.134, 20.181], [-9.625, 4.23, 19.995], [-14.811, 4.321, 19.82], [-17.221, 5.516, 20.729], [-2.089, 5.607, 20.897], [-7.081, 5.584, 20.786], [-12.222, 5.473, 20.645], [-16.876, 2.655, 20.81], [-1.883, 2.761, 20.904], [-6.891, 2.76, 20.768], [-11.807, 2.642, 20.658], [-18.09, 1.276, 21.976], [-3.096, 1.363, 22.027], [-8.15, 1.333, 21.826], [-13.135, 1.291, 21.761], [-0.832, 4.187, 21.967], [-5.888, 4.145, 21.947], [-10.956, 4.153, 21.809], [-15.956, 4.185, 21.862], [-19.806, 0.192, 22.614], [-4.75, 0.147, 22.694], [-9.875, 0.227, 22.412], [-14.925, 0.322, 22.349], [-19.236, 3.006, 22.575], [-4.225, 3.036, 22.754], [-9.224, 3.061, 22.472], [-14.188, 3.103, 22.258], [-17.306, 4.993, 23.413], [-2.201, 4.925, 23.53], [-7.283, 4.961, 23.47], [-12.375, 5.032, 23.335], [-1.727, 2.043, 23.572], [-6.788, 2.14, 23.436], [-11.759, 2.189, 23.325], [-16.804, 2.191, 23.619]]}}, {"contact_face": "(110)", "contact_strains_percent": [1.8, -0.7], "area_angstrom2": 113.9, "formula": "B36Ge130Pd103", "electron_barrier_eV": 0.65, "hole_barrier_eV": -0.0, "interface_energy_J_per_m2": 0.46, "k_mesh": [4, 2, 1], "largest_force_eV_per_angstrom": 0.068, "relaxation_settled": true, "thickest_mixed_layer_angstrom": 2.1, "contact_atoms": 139, "contact_atoms_over_3.6_angstrom_from_the_semiconductors": 87, "structure_from_the_learned_potential": {"lattice_angstrom": [[4.013, 5.676, 0.0], [-12.04, 11.351, 0.0], [1.711, -1.069, 41.417]], "species": ["B", "Pd", "Pd", "Pd", "B", "B", "Pd", "Pd", "Pd", "Pd", "B", "B", "Pd", "Pd", "Pd", "B", "Pd", "Pd", "Pd", "Pd", "Pd", "Pd", "Pd", "Pd", "B", "Ge", "Ge", "Pd", "Pd", "Pd", "Ge", "Ge", "Pd", "Ge", "Ge", "Pd", "Ge", "Ge", "Pd", "Ge", "Pd", "Ge", "Ge", "Ge", "Ge", "Ge", "Ge", "Ge", "Ge", "Ge", "Ge", "Ge", "Ge", "Ge", "Ge", "Ge", "Ge", "Ge", "Ge", "Ge", "Ge", "Ge", "Ge", "Ge", "Ge", "Ge", "Ge", "Ge", "Ge", "Ge", "Ge", "Ge", "Ge", "Ge", "Ge", "Ge", "Ge", "Ge", "Ge", "Ge", "Ge", "Ge", "Ge", "Ge", "Ge", "Ge", "Ge", "Ge", "Ge", "Ge", "Ge", "Ge", "Ge", "Ge", "Ge", "Ge", "Ge", "Ge", "Ge", "Ge", "Ge", "Ge", "Ge", "Ge", "Ge", "Ge", "Ge", "Ge", "Ge", "Ge", "Ge", "Ge", "Ge", "Ge", "Ge", "Ge", "Ge", "Ge", "Ge", "Ge", "Ge", "Ge", "Ge", "Ge", "Ge", "Ge", "Ge", "Ge", "Ge", "Ge", "Ge", "Ge", "Ge", "Ge", "Ge", "Ge", "Ge", "Ge", "Ge", "Ge", "Ge", "Ge", "Ge", "Ge", "Ge", "Ge", "Ge", "Ge", "Ge", "Ge", "Ge", "Ge", "Pd", "Ge", "Ge", "Ge", "Ge", "Pd", "Pd", "Ge", "Ge", "Ge", "Ge", "Ge", "Pd", "Pd", "Pd", "Ge", "Pd", "Pd", "Pd", "Pd", "Pd", "Pd", "B", "B", "Pd", "Pd", "Pd", "B", "B", "Pd", "B", "Pd", "Pd", "Pd", "Pd", "B", "B", "B", "Pd", "Pd", "Pd", "Pd", "Pd", "Pd", "Pd", "Pd", "Pd", "Pd", "B", "B", "B", "Pd", "Pd", "Pd", "Pd", "Pd", "Pd", "B", "B", "B", "Pd", "Pd", "Pd", "Pd", "Pd", "Pd", "Pd", "Pd", "Pd", "B", "B", "B", "Pd", "Pd", "Pd", "Pd", "Pd", "Pd", "B", "B", "B", "Pd", "Pd", "Pd", "Pd", "Pd", "Pd", "Pd", "Pd", "Pd", "B", "B", "B", "Pd", "Pd", "Pd", "Pd", "Pd", "Pd", "B", "B", "B", "Pd", "Pd", "Pd", "Pd", "Pd", "Pd", "Pd", "Pd", "Pd", "B", "B", "B", "Pd", "Pd", "Pd"], "cartesian_positions_angstrom": [[-2.677, 10.706, -16.253], [-4.437, 5.127, -16.206], [-0.485, 1.348, -16.127], [-8.517, 8.866, -16.139], [1.288, 6.93, -16.102], [-6.78, 14.405, -15.992], [-0.507, 5.332, -15.85], [-4.587, 8.966, -15.745], [-8.616, 12.8, -15.605], [-4.256, 11.772, -15.353], [-2.564, 4.714, -15.238], [-6.594, 8.598, -15.218], [-2.659, 6.936, -15.235], [1.296, 3.117, -15.05], [-6.813, 10.712, -15.035], [-10.717, 12.269, -15.009], [-8.23, 15.706, -14.978], [-0.018, 8.204, -14.944], [-2.343, 9.89, -14.35], [-6.3, 13.486, -14.111], [1.574, 6.166, -14.029], [-9.758, 10.593, -13.956], [-1.283, 3.34, -13.966], [-5.751, 6.894, -13.97], [2.287, 4.317, -13.556], [-0.917, 6.028, -13.465], [-3.741, 8.088, -13.386], [0.229, 1.026, -13.255], [-7.731, 8.717, -13.281], [-3.32, 4.987, -13.272], [-8.121, 12.15, -13.173], [-4.327, 12.06, -13.036], [-9.639, 13.927, -12.407], [1.126, 8.148, -12.366], [-7.774, 15.724, -12.219], [-1.429, 8.168, -12.323], [0.398, 4.156, -12.239], [-1.408, 10.711, -12.064], [-6.344, 11.075, -11.907], [-5.835, 8.586, -11.8], [-3.7, 10.032, -11.779], [-9.448, 9.24, -11.577], [-9.971, 12.843, -10.207], [0.002, 0.131, -10.171], [-1.886, 7.064, -10.196], [1.912, 7.088, -10.17], [-8.218, 11.1, -10.16], [0.039, 5.486, -10.066], [-6.001, 12.897, -10.104], [-3.991, 5.734, -10.079], [-3.967, 11.512, -9.861], [-5.937, 7.202, -9.797], [-8.072, 15.689, -8.103], [-1.978, 8.452, -8.099], [-10.0, 14.147, -8.086], [-2.028, 2.792, -8.088], [-4.013, 4.25, -8.079], [0.015, 4.177, -8.012], [-8.067, 9.931, -8.005], [-6.1, 14.205, -8.001], [-3.953, 9.936, -7.996], [-6.004, 8.633, -7.895], [-6.02, 12.77, -6.02], [-2.007, 7.095, -6.02], [-6.02, 7.095, -6.02], [-10.033, 12.77, -6.02], [2.007, 7.095, -6.02], [-8.027, 11.351, -6.02], [-4.013, 5.676, -6.02], [-4.013, 11.351, -6.02], [0.0, 0.0, -6.02], [0.0, 5.676, -6.02], [-8.027, 9.932, -4.013], [-4.013, 4.257, -4.013], [-4.013, 9.932, -4.013], [-8.027, 15.608, -4.013], [0.0, 4.257, -4.013], [-6.02, 14.189, -4.013], [-2.007, 8.514, -4.013], [-6.02, 8.514, -4.013], [-10.033, 14.189, -4.013], [-2.007, 2.838, -4.013], [-6.02, 12.77, -2.007], [-2.007, 7.095, -2.007], [-6.02, 7.095, -2.007], [-10.033, 12.77, -2.007], [2.007, 7.095, -2.007], [-8.027, 11.351, -2.007], [-4.013, 5.676, -2.007], [-4.013, 11.351, -2.007], [-12.04, 11.351, -2.007], [0.0, 5.676, -2.007], [-8.027, 9.932, 0.0], [-4.013, 4.257, 0.0], [-4.013, 9.932, 0.0], [-8.027, 15.608, 0.0], [0.0, 4.257, 0.0], [-6.02, 14.189, 0.0], [-2.007, 8.514, 0.0], [-6.02, 8.514, 0.0], [-10.033, 14.189, 0.0], [-2.007, 2.838, 0.0], [-6.02, 12.77, 2.007], [-2.007, 7.095, 2.007], [-6.02, 7.095, 2.007], [-10.033, 12.77, 2.007], [2.007, 7.095, 2.007], [-8.027, 11.351, 2.007], [-4.013, 5.676, 2.007], [-4.013, 11.351, 2.007], [0.0, 0.0, 2.007], [0.0, 5.676, 2.007], [-8.027, 9.932, 4.013], [-4.013, 4.257, 4.013], [-4.013, 9.932, 4.013], [-8.027, 15.608, 4.013], [0.0, 4.257, 4.013], [-6.02, 14.189, 4.013], [-2.007, 8.514, 4.013], [-6.02, 8.514, 4.013], [-10.033, 14.189, 4.013], [-2.007, 2.838, 4.013], [-6.02, 12.77, 6.02], [-2.007, 7.095, 6.02], [-6.02, 7.095, 6.02], [-10.033, 12.77, 6.02], [2.007, 7.095, 6.02], [-8.027, 11.351, 6.02], [-4.013, 5.676, 6.02], [-4.013, 11.351, 6.02], [0.0, 0.0, 6.02], [0.0, 5.676, 6.02], [-8.022, 15.578, 7.999], [-2.001, 8.625, 7.948], [-3.945, 4.246, 8.005], [-4.062, 9.944, 8.011], [-8.082, 9.864, 8.015], [0.03, 4.301, 8.078], [-1.941, 2.829, 8.055], [-6.048, 8.478, 8.066], [2.002, 2.843, 8.055], [-6.063, 14.107, 8.095], [-3.901, 5.741, 9.932], [-8.014, 17.008, 9.986], [-1.968, 7.264, 9.933], [-6.025, 6.962, 10.06], [-10.042, 12.751, 10.064], [-0.006, 5.757, 10.096], [2.056, 7.154, 10.123], [-4.081, 11.208, 10.106], [-8.095, 11.238, 10.044], [-6.089, 12.715, 10.185], [-4.616, 9.401, 11.746], [-7.33, 15.64, 11.939], [-8.734, 9.947, 12.126], [-3.211, 5.019, 12.195], [-1.576, 2.639, 12.367], [-0.689, 5.067, 12.391], [-7.265, 13.236, 12.522], [-1.604, 7.505, 12.414], [-9.817, 13.572, 12.458], [-5.998, 7.506, 12.49], [1.739, 4.683, 12.771], [-5.57, 11.366, 12.895], [-4.293, 13.48, 13.341], [3.659, 6.071, 13.421], [-0.758, 9.511, 13.546], [-3.508, 9.543, 13.852], [0.777, 7.248, 13.84], [-3.718, 6.987, 13.765], [-7.695, 10.904, 14.156], [-6.413, 15.423, 14.247], [-2.375, 11.658, 14.328], [0.168, 3.149, 14.247], [-7.992, 12.987, 14.481], [-0.113, 5.261, 14.558], [-2.18, 4.817, 14.792], [-10.008, 12.497, 14.805], [-5.941, 8.741, 14.844], [-7.91, 16.482, 15.293], [-3.816, 12.823, 15.356], [-6.055, 12.653, 15.418], [-0.05, 8.666, 15.373], [1.852, 4.984, 15.424], [-2.214, 8.521, 15.587], [-8.339, 14.342, 16.006], [-4.293, 10.534, 16.062], [-2.868, 6.448, 16.007], [-6.534, 10.417, 16.098], [1.407, 2.773, 16.066], [-0.422, 6.57, 16.159], [-8.395, 8.957, 16.216], [-4.535, 4.961, 16.22], [-0.423, 1.226, 16.29], [-10.615, 10.556, 16.975], [-2.649, 2.88, 16.874], [-6.697, 6.784, 17.063], [-8.041, 11.667, 17.034], [-0.082, 3.979, 17.105], [-4.174, 7.755, 17.15], [-6.288, 14.141, 17.223], [1.675, 6.491, 17.257], [-2.385, 10.327, 17.289], [-10.266, 13.281, 17.961], [-2.349, 5.625, 17.941], [-6.284, 9.521, 17.993], [-5.415, 12.311, 18.049], [2.622, 4.724, 18.045], [-1.41, 8.514, 18.115], [-9.275, 11.525, 18.791], [-1.283, 3.951, 18.854], [-5.35, 7.745, 18.914], [-7.637, 13.926, 18.857], [0.348, 6.316, 18.884], [-3.69, 10.112, 18.907], [-9.064, 9.391, 18.977], [-1.064, 1.817, 18.971], [-5.101, 5.594, 18.978], [-11.23, 11.078, 19.649], [-3.224, 3.487, 19.64], [-7.281, 7.293, 19.714], [-9.115, 15.094, 19.927], [-1.143, 7.495, 19.947], [-5.153, 11.355, 19.925], [-7.381, 11.248, 19.997], [0.667, 3.657, 19.986], [-3.394, 7.433, 19.98], [-9.531, 12.942, 20.643], [-1.539, 5.357, 20.624], [-5.567, 9.143, 20.682], [-7.818, 9.076, 20.748], [0.254, 1.485, 20.704], [-3.806, 5.268, 20.686], [-5.699, 13.133, 21.007], [2.379, 5.544, 20.949], [-1.679, 9.324, 20.902], [-7.84, 14.818, 21.645], [0.188, 7.236, 21.6], [-3.892, 11.038, 21.644], [-9.279, 10.27, 21.773], [-1.23, 2.689, 21.732], [-5.283, 6.474, 21.755], [-7.629, 12.683, 21.825], [0.435, 5.102, 21.741], [-3.629, 8.901, 21.794], [-11.498, 11.89, 22.602], [-3.493, 4.329, 22.568], [-7.523, 8.109, 22.636], [-6.668, 10.906, 22.68], [1.425, 3.356, 22.653], [-2.619, 7.132, 22.601], [-6.501, 15.817, 23.491], [1.514, 8.266, 23.414], [-2.583, 11.994, 23.432], [-8.856, 12.534, 23.546], [-0.809, 4.985, 23.454], [-4.848, 8.776, 23.566], [-6.302, 13.683, 23.712], [1.772, 6.16, 23.613], [-2.264, 9.871, 23.494], [-8.442, 15.382, 24.342], [-0.426, 7.814, 24.26], [-4.528, 11.585, 24.337], [1.802, 2.452, 24.558], [-2.297, 6.198, 24.44], [-6.291, 10.025, 24.586], [-8.581, 9.893, 24.681], [-0.491, 2.334, 24.598], [-4.557, 6.104, 24.571]]}, "structure_relaxed_in_r2scan": {"lattice_angstrom": [[4.013, 5.676, 0.0], [-12.04, 11.351, 0.0], [1.71, -1.086, 41.397]], "species": ["B", "Pd", "Pd", "Pd", "B", "B", "Pd", "Pd", "Pd", "Pd", "B", "B", "Pd", "Pd", "Pd", "B", "Pd", "Pd", "Pd", "Pd", "Pd", "Pd", "Pd", "Pd", "B", "Ge", "Ge", "Pd", "Pd", "Pd", "Ge", "Ge", "Pd", "Ge", "Ge", "Pd", "Ge", "Ge", "Pd", "Ge", "Pd", "Ge", "Ge", "Ge", "Ge", "Ge", "Ge", "Ge", "Ge", "Ge", "Ge", "Ge", "Ge", "Ge", "Ge", "Ge", "Ge", "Ge", "Ge", "Ge", "Ge", "Ge", "Ge", "Ge", "Ge", "Ge", "Ge", "Ge", "Ge", "Ge", "Ge", "Ge", "Ge", "Ge", "Ge", "Ge", "Ge", "Ge", "Ge", "Ge", "Ge", "Ge", "Ge", "Ge", "Ge", "Ge", "Ge", "Ge", "Ge", "Ge", "Ge", "Ge", "Ge", "Ge", "Ge", "Ge", "Ge", "Ge", "Ge", "Ge", "Ge", "Ge", "Ge", "Ge", "Ge", "Ge", "Ge", "Ge", "Ge", "Ge", "Ge", "Ge", "Ge", "Ge", "Ge", "Ge", "Ge", "Ge", "Ge", "Ge", "Ge", "Ge", "Ge", "Ge", "Ge", "Ge", "Ge", "Ge", "Ge", "Ge", "Ge", "Ge", "Ge", "Ge", "Ge", "Ge", "Ge", "Ge", "Ge", "Ge", "Ge", "Ge", "Ge", "Ge", "Ge", "Ge", "Ge", "Ge", "Ge", "Ge", "Ge", "Ge", "Pd", "Ge", "Ge", "Ge", "Ge", "Pd", "Pd", "Ge", "Ge", "Ge", "Ge", "Ge", "Pd", "Pd", "Pd", "Ge", "Pd", "Pd", "Pd", "Pd", "Pd", "Pd", "B", "B", "Pd", "Pd", "Pd", "B", "B", "Pd", "B", "Pd", "Pd", "Pd", "Pd", "B", "B", "B", "Pd", "Pd", "Pd", "Pd", "Pd", "Pd", "Pd", "Pd", "Pd", "Pd", "B", "B", "B", "Pd", "Pd", "Pd", "Pd", "Pd", "Pd", "B", "B", "B", "Pd", "Pd", "Pd", "Pd", "Pd", "Pd", "Pd", "Pd", "Pd", "B", "B", "B", "Pd", "Pd", "Pd", "Pd", "Pd", "Pd", "B", "B", "B", "Pd", "Pd", "Pd", "Pd", "Pd", "Pd", "Pd", "Pd", "Pd", "B", "B", "B", "Pd", "Pd", "Pd", "Pd", "Pd", "Pd", "B", "B", "B", "Pd", "Pd", "Pd", "Pd", "Pd", "Pd", "Pd", "Pd", "Pd", "B", "B", "B", "Pd", "Pd", "Pd"], "cartesian_positions_angstrom": [[-2.662, 10.757, -16.226], [-4.422, 5.167, -16.231], [-0.5, 1.379, -16.145], [-8.518, 8.936, -16.162], [1.273, 6.946, -16.089], [-6.794, 14.438, -15.998], [-0.541, 5.335, -15.831], [-4.585, 9.033, -15.746], [-8.634, 12.804, -15.595], [-4.233, 11.847, -15.312], [-2.626, 4.671, -15.159], [-6.588, 8.612, -15.245], [-2.672, 6.948, -15.183], [1.281, 3.137, -15.047], [-6.792, 10.74, -15.036], [-10.73, 12.288, -15.028], [-8.273, 15.721, -15.037], [-0.012, 8.243, -14.941], [-2.33, 9.911, -14.346], [-6.322, 13.501, -14.116], [1.543, 6.153, -14.038], [-9.816, 10.589, -13.915], [-1.272, 3.327, -13.952], [-5.712, 6.908, -13.972], [2.316, 4.34, -13.543], [-0.936, 6.086, -13.428], [-3.748, 8.144, -13.372], [0.216, 1.03, -13.291], [-7.727, 8.713, -13.338], [-3.316, 4.932, -13.186], [-8.128, 12.122, -13.189], [-4.388, 12.077, -12.983], [-9.613, 13.943, -12.426], [1.15, 8.102, -12.35], [-7.782, 15.74, -12.202], [-1.429, 8.241, -12.294], [0.386, 4.175, -12.23], [-1.448, 10.813, -12.078], [-6.402, 11.102, -11.814], [-5.857, 8.579, -11.797], [-3.733, 10.056, -11.756], [-9.346, 9.28, -11.553], [-9.953, 12.888, -10.198], [0.03, 0.15, -10.148], [-1.869, 7.056, -10.205], [1.916, 7.085, -10.131], [-8.255, 11.118, -10.1], [0.045, 5.484, -10.028], [-5.927, 12.924, -10.096], [-3.956, 5.707, -10.08], [-3.917, 11.543, -9.804], [-5.901, 7.194, -9.794], [-8.07, 15.698, -8.092], [-1.963, 8.43, -8.098], [-9.996, 14.161, -8.066], [-2.037, 2.802, -8.063], [-4.018, 4.252, -8.061], [0.012, 4.169, -7.993], [-8.074, 9.916, -7.988], [-6.112, 14.204, -7.99], [-3.938, 9.918, -7.988], [-6.002, 8.634, -7.889], [-6.02, 12.77, -6.02], [-2.007, 7.095, -6.02], [-6.02, 7.095, -6.02], [-10.033, 12.77, -6.02], [2.007, 7.095, -6.02], [-8.027, 11.351, -6.02], [-4.013, 5.676, -6.02], [-4.013, 11.351, -6.02], [0.0, 0.0, -6.02], [0.0, 5.676, -6.02], [-8.027, 9.932, -4.013], [-4.013, 4.257, -4.013], [-4.013, 9.932, -4.013], [-8.027, 15.608, -4.013], [0.0, 4.257, -4.013], [-6.02, 14.189, -4.013], [-2.007, 8.514, -4.013], [-6.02, 8.514, -4.013], [-10.033, 14.189, -4.013], [-2.007, 2.838, -4.013], [-6.02, 12.77, -2.007], [-2.007, 7.095, -2.007], [-6.02, 7.095, -2.007], [-10.033, 12.77, -2.007], [2.007, 7.095, -2.007], [-8.027, 11.351, -2.007], [-4.013, 5.676, -2.007], [-4.013, 11.351, -2.007], [-12.04, 11.351, -2.007], [0.0, 5.676, -2.007], [-8.027, 9.932, 0.0], [-4.013, 4.257, 0.0], [-4.013, 9.932, 0.0], [-8.027, 15.608, 0.0], [0.0, 4.257, 0.0], [-6.02, 14.189, 0.0], [-2.007, 8.514, 0.0], [-6.02, 8.514, 0.0], [-10.033, 14.189, 0.0], [-2.007, 2.838, 0.0], [-6.02, 12.77, 2.007], [-2.007, 7.095, 2.007], [-6.02, 7.095, 2.007], [-10.033, 12.77, 2.007], [2.007, 7.095, 2.007], [-8.027, 11.351, 2.007], [-4.013, 5.676, 2.007], [-4.013, 11.351, 2.007], [0.0, 0.0, 2.007], [0.0, 5.676, 2.007], [-8.027, 9.932, 4.013], [-4.013, 4.257, 4.013], [-4.013, 9.932, 4.013], [-8.027, 15.608, 4.013], [0.0, 4.257, 4.013], [-6.02, 14.189, 4.013], [-2.007, 8.514, 4.013], [-6.02, 8.514, 4.013], [-10.033, 14.189, 4.013], [-2.007, 2.838, 4.013], [-6.02, 12.77, 6.02], [-2.007, 7.095, 6.02], [-6.02, 7.095, 6.02], [-10.033, 12.77, 6.02], [2.007, 7.095, 6.02], [-8.027, 11.351, 6.02], [-4.013, 5.676, 6.02], [-4.013, 11.351, 6.02], [0.0, 0.0, 6.02], [0.0, 5.676, 6.02], [-8.019, 15.575, 7.984], [-2.009, 8.624, 7.938], [-3.951, 4.248, 7.995], [-4.071, 9.923, 7.997], [-8.111, 9.829, 7.99], [0.035, 4.286, 8.061], [-1.949, 2.832, 8.044], [-6.069, 8.468, 8.054], [2.011, 2.834, 8.049], [-6.089, 14.071, 8.094], [-3.914, 5.739, 9.927], [-7.998, 17.03, 9.947], [-1.944, 7.22, 9.892], [-6.055, 6.939, 10.044], [-10.003, 12.735, 10.056], [0.008, 5.726, 10.083], [2.056, 7.155, 10.112], [-4.133, 11.195, 10.073], [-8.134, 11.146, 10.03], [-6.155, 12.634, 10.143], [-4.601, 9.406, 11.747], [-7.509, 15.703, 11.968], [-8.775, 9.857, 12.166], [-3.201, 5.055, 12.202], [-1.55, 2.642, 12.34], [-0.686, 5.036, 12.372], [-7.009, 13.319, 12.479], [-1.597, 7.523, 12.368], [-9.577, 13.636, 12.375], [-6.056, 7.518, 12.463], [1.697, 4.656, 12.835], [-5.537, 11.327, 12.914], [-4.282, 13.446, 13.434], [3.561, 6.131, 13.468], [-0.766, 9.553, 13.553], [-3.408, 9.603, 13.804], [0.732, 7.281, 13.782], [-3.698, 7.038, 13.786], [-7.722, 10.984, 14.139], [-6.418, 15.508, 14.214], [-2.323, 11.723, 14.375], [0.112, 3.186, 14.298], [-7.999, 13.086, 14.38], [-0.104, 5.329, 14.526], [-2.169, 4.887, 14.79], [-10.007, 12.569, 14.7], [-5.848, 8.946, 14.598], [-7.938, 16.492, 15.299], [-3.926, 12.673, 15.43], [-6.134, 12.747, 15.452], [-0.044, 8.681, 15.356], [1.822, 5.017, 15.462], [-2.227, 8.588, 15.629], [-8.36, 14.392, 15.982], [-4.308, 10.588, 16.091], [-2.864, 6.497, 15.998], [-6.585, 10.383, 16.072], [1.414, 2.791, 16.052], [-0.398, 6.617, 16.152], [-8.323, 8.933, 16.189], [-4.492, 4.96, 16.257], [-0.383, 1.23, 16.314], [-10.574, 10.562, 16.93], [-2.623, 2.898, 16.853], [-6.649, 6.806, 17.046], [-8.041, 11.665, 17.05], [-0.09, 3.999, 17.143], [-4.174, 7.771, 17.156], [-6.268, 14.162, 17.218], [1.697, 6.513, 17.255], [-2.353, 10.334, 17.282], [-10.25, 13.312, 17.956], [-2.329, 5.682, 17.928], [-6.264, 9.55, 17.976], [-5.377, 12.329, 18.05], [2.652, 4.737, 18.054], [-1.375, 8.506, 18.137], [-9.28, 11.548, 18.795], [-1.279, 3.985, 18.866], [-5.349, 7.763, 18.914], [-7.612, 13.937, 18.853], [0.386, 6.334, 18.887], [-3.659, 10.129, 18.906], [-9.063, 9.406, 18.95], [-1.071, 1.835, 18.973], [-5.114, 5.599, 18.986], [-11.22, 11.1, 19.623], [-3.216, 3.523, 19.626], [-7.266, 7.319, 19.694], [-9.085, 15.109, 19.914], [-1.122, 7.508, 19.953], [-5.124, 11.37, 19.912], [-7.375, 11.257, 19.981], [0.674, 3.664, 19.981], [-3.392, 7.44, 19.968], [-9.521, 12.953, 20.63], [-1.519, 5.382, 20.609], [-5.551, 9.168, 20.664], [-7.831, 9.091, 20.726], [0.239, 1.495, 20.693], [-3.804, 5.293, 20.67], [-5.693, 13.14, 20.983], [2.387, 5.544, 20.953], [-1.674, 9.32, 20.926], [-7.842, 14.823, 21.639], [0.204, 7.248, 21.601], [-3.88, 11.055, 21.646], [-9.292, 10.282, 21.749], [-1.244, 2.708, 21.718], [-5.284, 6.495, 21.751], [-7.613, 12.676, 21.82], [0.452, 5.1, 21.727], [-3.621, 8.907, 21.774], [-11.509, 11.903, 22.574], [-3.5, 4.344, 22.532], [-7.53, 8.128, 22.606], [-6.649, 10.899, 22.658], [1.42, 3.338, 22.644], [-2.603, 7.146, 22.601], [-6.526, 15.807, 23.457], [1.506, 8.261, 23.398], [-2.593, 12.023, 23.406], [-8.851, 12.537, 23.531], [-0.793, 5.018, 23.435], [-4.831, 8.786, 23.532], [-6.314, 13.67, 23.679], [1.759, 6.157, 23.609], [-2.267, 9.899, 23.519], [-8.471, 15.393, 24.313], [-0.423, 7.839, 24.267], [-4.522, 11.6, 24.34], [1.775, 2.435, 24.543], [-2.273, 6.23, 24.457], [-6.297, 10.027, 24.568], [-8.607, 9.897, 24.655], [-0.519, 2.353, 24.581], [-4.541, 6.122, 24.539]]}}], "notes_on_the_results": {"notes": ["at hole barriers under 0.02 eV the Fermi level is inside r²SCAN's own valence band, whose holes may hold the barrier up", "in all of its cells the two crystals have mixed, so the interface isn't abrupt: the barrier there is that of the mixed layer found, and not of the contact's own crystal and face, and the interface energy includes the heat of that reaction, as far as this thin cell and short search let it go", "the search could add or remove atoms at the chemical potentials given, as if from a reservoir, and the interface energy includes what that gained; had the two crystals been their only source, with pure elements left over, the same cells would give 0.47 J/m², or less if those elements reacted in turn"]}, "run_times": ["structure search with the learned potential PET-MAD, 6 runs (103 to 272 atoms): 665 to 1,388 s each on 16 vCPUs (AMD EPYC, Intel Xeon).", "r²SCAN relaxation in our DFT code, 2 runs (269 to 272 atoms): 615 to 949 s each on 60 vCPUs (AMD EPYC, Intel Xeon).", "r²SCAN single point in our DFT code (272 atoms): 2,151 s on 60 vCPUs (AMD EPYC).", "r²SCAN single point in our DFT code (269 atoms): 304 s on 60 vCPUs (AMD EPYC)."]}